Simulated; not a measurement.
{"formula": "SrCo2Ge2", "space_group": "I4/mmm", "property": "magnetic ground state among collinear orders", "method": {"name": "r²SCAN", "program": "dft", "known_error": "On metals of V to Ni other than oxides and halides in our tests, it told rightly whether a magnet has a net moment or is an antiferromagnet in 82 of 96, made strong magnets' net moments 14% too large on average, and gave moments to 13 of 22 that have no magnetic order."}, "notes": ["The moments are spins alone, and a site's is that within a sphere whose radius is about 0.4 of its atom's shortest bond.", "r²SCAN can give a metal moments that are too large, or that the real one lacks, and can choose the wrong order."], "caution": "Some of these results are doubtful; see the notes after them.", "values": {"magnetic_order": "antiferromagnetic", "kind_of_order_is_decided_in_this_method": true, "net_moment_μB_per_formula_unit": 0.0, "site_moments_μB": {"Co": [1.33, -1.33]}, "list_of_orders": [{"order": "the ground state's order (spins opposed in half of the Co–Co pairs at 2.90 Å and all at 5.34 Å)", "energy_meV_per_magnetic_atom": -67}, {"order": "spins opposed in half of the Co–Co pairs at 2.90 Å and none at 5.34 Å", "energy_meV_per_magnetic_atom": -63}, {"order": "spins opposed in all of the Co–Co pairs at 2.90 Å and none at 5.34 Å", "energy_meV_per_magnetic_atom": -35}, {"order": "spins opposed in all of the Co–Co pairs at 2.90 Å and all at 5.34 Å (1.0 μB on Co)", "energy_meV_per_magnetic_atom": -29}, {"order": "no moments", "energy_meV_per_magnetic_atom": 0}]}, "structure": {"cell": {"a": 4.094, "c": 10.689}, "sites": [["Sr", "2a", 0, 0, 0], ["Co", "4d", 0, 0.5, 0.25], ["Ge", "4e", 0, 0, 0.3599]], "relaxed_in": "r²SCAN", "starting_structure": "a calculated one from the Materials Project"}, "measured": ["Measurements find no magnetic order (quoted by Guo et al., arXiv:1212.0604, 2012)."], "ground_state": {"method": "r²SCAN", "program": "dft", "energy_above_hull_meV_per_atom": 0}, "notes_on_the_results": {"notes": ["By their coarse meshes of k-points, the list's energies can be several meV off.", "Spins are opposed in half of the Co–Co pairs at 2.90 Å and in all at 4.09 Å.", "This is the lowest state found from 16 collinear starts. The list's distances and energies, per Co, are from rougher runs with fewer k-points, on one structure close to the final one. With the two compared states relaxed and with the full k-points, this state lies 31 meV per Co below the state without moments.", "In its magnetic order, a distortion strains the crystal by up to 0.3%, which is averaged out in the structure that is given."]}}